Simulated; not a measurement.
{"formula": "C12H12Br3N2Sb", "space_group": "P-1", "property": "effective masses", "method": {"name": "r²SCAN+rVV10 without spin–orbit coupling or phonons, as the bare bands' conductivity masses, averaged over each edge's carriers at 300 K", "program": "The DFT code and BoltzTraP2 26.3.1", "known_error": "We have no test on bands as narrow as its holes', whose masses depend strongly on the functional, and whose real carriers often hop as small polarons, while in our tests the electrons' masses of 12 semiconductors were 8% off HSE06's."}, "notes": ["A carrier's mass is the harmonic mean over directions.", "The distance to the next band is the least at one k-point, among the states within 0.1 eV of the edge.", "A density-of-states mass gives the effective density of states at 300 K, and can lie under the conductivity mass where a band isn't parabolic.", "Spin–orbit coupling on its heavy atoms can change the masses markedly.", "Coordinates of k are in the reciprocal axes of the conventional cell.", "The remaining notes are on the crystal's structure and ground state.", "The gap in r²SCAN+rVV10 is typically 20 to 30% too narrow, by our tests."], "structure": {"cell": {"a": 8.821, "b": 9.443, "c": 10.372, "alpha": 68.94, "beta": 70.04, "gamma": 79.62}, "sites": [["N", "2i", 0.1111, 0.1257, 0.2132], ["N", "2i", 0.2481, 0.243, 0.7341], ["H", "2i", 0.0328, 0.6894, 0.8691], ["H", "2i", 0.1014, 0.4294, 0.6594], ["H", "2i", 0.149, 0.5018, 0.1026], ["H", "2i", 0.2652, 0.9538, 0.2973], ["H", "2i", 0.2889, 0.6183, 0.6212], ["H", "2i", 0.2915, 0.491, 0.3693], ["H", "2i", 0.4062, 0.0694, 0.8105], ["H", "2i", 0.4134, 0.5498, 0.1039], ["H", "2i", 0.392, 0.7562, 0.2226], ["H", "2i", 0.4351, 0.3349, 0.3998], ["H", "2i", 0.4603, 0.1287, 0.2729], ["H", "2i", 0.4412, 0.6055, 0.8678], ["C", "2i", 0.0785, 0.2759, 0.1601], ["C", "2i", 0.18, 0.3809, 0.1444], ["C", "2i", 0.2148, 0.3932, 0.6847], ["C", "2i", 0.2463, 0.0758, 0.2515], ["C", "2i", 0.3213, 0.33, 0.1845], ["C", "2i", 0.3203, 0.4976, 0.663], ["C", "2i", 0.3536, 0.1737, 0.2382], ["C", "2i", 0.3865, 0.1919, 0.7673], ["C", "2i", 0.4149, 0.4475, 0.3253], ["C", "2i", 0.4342, 0.436, 0.1758], ["C", "2i", 0.4669, 0.4459, 0.693], ["C", "2i", 0.4977, 0.2891, 0.7485], ["Sb", "2i", 0.0655, 0.051, 0.7736], ["Br", "2i", 0.0252, 0.7514, 0.4424], ["Br", "2i", 0.203, 0.8176, 0.021], ["Br", "2i", 0.2965, 0.9269, 0.6016]], "relaxed_in": "r²SCAN+rVV10", "starting_structure": "a measured one from the Crystallography Open Database"}, "values": {"electron_mass_mₑ": 2.2, "electron_masses_by_direction_mₑ": {"at 10° from [110]": 1.2, "at 14° from [1−10]": 2.4, "at 15° from the normal to the ab plane": 8.4}, "electron_density_of_states_mass_mₑ": 2.3, "effective_density_of_conduction_states_at_300_K_per_cm3": 8.7e+19, "conduction_bottom_at": "zone-boundary point k = (0.5, 0.5, 0)", "distance_to_the_next_conduction_band_eV": 0.05, "hole_mass_mₑ": 6.3, "hole_masses_by_direction_mₑ": {"at 19° from b": 3.5, "at 24° from [1−10]": 6.6, "at 5° from the normal to the ab plane": 27}, "hole_density_of_states_mass_mₑ": 5.4, "effective_density_of_valence_states_at_300_K_per_cm3": 3.1e+20, "valence_top_at": "zone-boundary point k = (0.5, 0.5, 0)", "distance_to_the_next_valence_band_eV": 0.21}, "ground_state": {"method": "r²SCAN+rVV10", "program": "dft", "energy_above_hull_meV_per_atom": 186, "magnetic_order": "none"}, "run_times": {"this_property": ["r²SCAN+rVV10 single point with band energies, 5 runs (60 atoms, 12 k-points): from 16 s (bands at 42 k-points) to 85 s (bands at 320 k-points) on 16 vCPUs (AMD EPYC), summing to 5.3 min.", "BoltzTraP2, band interpolation and Boltzmann transport (60 atoms, 6 bands, 547 irreducible k-points): 5 s on 4 vCPUs (AMD EPYC).", "Together these used 85 vCPU-minutes."]}}